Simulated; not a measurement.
{"material": "amorphous Si₅₂La₂₅Ba₂₃ oxide", "nominal_atomic_percent": {"Ba": 8.7, "La": 9.45, "O": 62.19, "Si": 19.66}, "how_its_cells_were_made": "The learned potential PET-MAD-S 1.6 cooled 6 melts of about 102 atoms (starting temperature 3700 to 4400 K) at 82 to 96 K/ps, with its pressure corrected to DFT's, to 45% of their starting temperature, and then to 300 K in a few ps. VASP, in r²SCAN+rVV10 without spin, then relaxed each glass's atoms and volume at 0 K. Springs kept the hot anions from pairing. So fast a quench leaves more disorder than a real glass has, and the composition may really crystallise or unmix.", "cell": "Number 3 of 6. One cell's values scatter about the glass's.", "atoms_in_the_cell": {"Ba": 9, "La": 10, "O": 64, "Si": 20}, "structure": {"method": "A learned potential's quench, last relaxed in r²SCAN+rVV10 by our DFT code.", "cubic_cell_side_angstrom": 11.829, "positions_angstrom": {"Ba": [[2.79, 8.47, 4.1], [10.13, 9.98, 5.03], [8.41, 6.57, 0.02], [2.68, 3.59, 8.91], [10.86, 1.41, 2.99], [9.51, 2.67, 6.58], [2.36, 4.02, 4.15], [5.79, 5.92, 6.0], [2.07, 6.13, 0.93]], "La": [[5.32, 3.74, 11.71], [6.73, 0.48, 3.81], [6.65, 9.46, 6.21], [7.84, 3.98, 3.24], [1.78, 2.13, 0.63], [4.47, 1.23, 6.49], [4.45, 0.42, 10.31], [6.46, 8.71, 2.59], [1.96, 9.63, 11.51], [10.68, 0.1, 10.86]], "O": [[9.68, 0.64, 8.73], [1.07, 8.62, 1.81], [7.01, 0.47, 8.66], [3.5, 2.39, 10.99], [8.58, 4.99, 5.36], [11.81, 2.19, 5.36], [8.53, 1.98, 4.29], [3.88, 9.15, 1.52], [3.1, 6.0, 5.86], [2.36, 8.18, 7.21], [1.25, 0.1, 10.16], [0.71, 0.97, 7.6], [11.34, 9.94, 0.26], [3.65, 6.27, 8.42], [5.65, 9.2, 8.24], [3.68, 9.94, 9.95], [4.17, 1.52, 4.14], [6.74, 2.27, 6.68], [7.65, 4.3, 11.1], [3.11, 0.4, 8.28], [2.38, 2.71, 6.45], [8.05, 7.34, 6.5], [5.22, 2.4, 8.78], [0.89, 4.03, 10.67], [5.55, 8.12, 4.56], [3.89, 5.34, 10.78], [5.05, 7.66, 10.28], [1.81, 1.55, 2.94], [1.13, 5.84, 7.66], [6.04, 10.21, 10.7], [7.96, 11.53, 0.37], [3.28, 11.58, 0.62], [11.38, 10.7, 2.87], [6.22, 1.53, 11.31], [3.17, 11.04, 3.21], [11.17, 6.0, 2.73], [10.11, 3.76, 10.04], [10.03, 7.22, 4.75], [0.64, 9.37, 5.69], [3.73, 6.29, 2.89], [5.58, 11.04, 2.09], [7.33, 1.98, 1.78], [5.48, 4.5, 3.93], [7.64, 10.13, 3.95], [10.28, 8.44, 2.38], [5.59, 11.39, 5.63], [7.78, 8.93, 0.31], [11.19, 6.04, 9.58], [11.63, 8.1, 7.92], [1.15, 10.27, 8.22], [8.54, 10.65, 7.15], [2.08, 0.42, 5.32], [10.34, 5.93, 7.07], [9.85, 3.77, 2.09], [8.51, 10.45, 9.9], [7.94, 2.96, 8.9], [8.51, 6.54, 2.65], [0.72, 4.01, 1.92], [3.89, 3.99, 1.78], [10.92, 5.34, 0.23], [11.51, 1.4, 0.51], [6.07, 5.46, 1.56], [8.78, 1.91, 11.29], [2.39, 7.48, 10.54]], "Si": [[11.1, 4.67, 1.76], [1.22, 1.6, 6.16], [5.1, 9.22, 9.72], [9.19, 6.37, 5.93], [7.52, 1.29, 0.36], [11.5, 6.49, 8.05], [8.6, 3.25, 10.37], [11.5, 9.48, 1.84], [7.58, 10.23, 11.25], [2.55, 6.57, 7.22], [0.96, 9.04, 7.19], [4.81, 5.13, 2.56], [1.58, 11.8, 8.57], [11.31, 4.73, 10.57], [6.72, 2.06, 8.27], [2.81, 0.68, 3.84], [3.73, 6.74, 10.03], [8.46, 11.45, 8.53], [4.03, 10.74, 1.8], [9.96, 7.04, 3.12]]}}, "density": {"method": "The volume that VASP's r²SCAN+rVV10 gave after the learned potential's quench.", "known_error": "It was 4% from the measured density (root mean square) in 45 oxide glasses and dense films.", "g_per_cm3": 4.22}, "thermal_conductivity": {"method": "Calculated by the harmonic theory of Allen and Feldman, in r²SCAN+rVV10 without spin, by our plane-wave PAW DFT code. That relaxed the cell's atoms again at its volume, to 0.003 eV/Å, and found its force constants by perturbation theory, at 500 eV and Γ. They were interpolated to 4×4×4 wavevectors, with the long-ranged forces of the Born charges. A mode's diffusivity sums its couplings to the others by the heat flux, and we gave that sum's delta function a Gaussian's standard deviation of 1.1 meV, which is four spacings of the lower half of the modes. The modes have Bose–Einstein statistics, and the structure is frozen at every temperature. Anharmonicity, the long free paths of sound waves, any electrons' heat and a film's interfaces are left out.", "known_error": "It usually reads low, and it failed its check on films. For about 55 bulk oxide glasses at room temperature, it gave a median 0.8 of the measured value, and 0.65 to 1.1 for eight in ten. About a quarter of those were measured as diffusivities, which we multiplied by our own heat capacities. For 19 oxide and nitride films the median was 0.8 too, but that range was 0.5 to 1.6, and it predicted the changes between one laboratory's films no better than assuming none. In–Zn and In–Ga–Zn oxides read 0.45 to 0.75, and no oxide of Hf or Zr could be checked. Other temperatures are nearly unchecked, and the cold values can be much lower still, as Si₃N₄'s was at 100 K.", "cautions": ["Some of these results are doubtful; see the notes after them."], "at_300_k_w_per_m_k": 0.539, "along_x_y_and_z_at_300_k_w_per_m_k": [0.507, 0.526, 0.583], "by_temperature_w_per_m_k": {"100 K": 0.33, "150 K": 0.413, "200 K": 0.47, "250 K": 0.509, "300 K": 0.539, "400 K": 0.579, "500 K": 0.604, "600 K": 0.62}, "notes_on_the_results": {"cautions": ["In this cell, some interpolated modes away from Γ are imaginary, and are left out."]}}, "dielectric_response": {"method": "Perturbation theory in r²SCAN+rVV10 by our DFT code, on a shifted 2×2×2 mesh, with the ions' part from the harmonic modes at Γ. One soft mode can dominate that part in a cell.", "known_error": "These weren't themselves checked against measurements. In 356 oxide cells both constants were a median 2% above those of a method in VASP, whose static constant erred by about 25% against measured oxides. That one was 1.6 to 1.8 times too high for five of nine films with much La or Zr, and only 0.4 to 0.6 of the four highest measured constants, those of Nb₂O₅, SrTa₂O₆, LaLuO₃ and a bismuth borate.", "electronic_dielectric_constant": 2.92, "static_dielectric_constant": 12.4, "mean_born_charges_e": {"Ba": 2.65, "La": 3.82, "O": -1.95, "Si": 3.15}}, "run_times": ["r²SCAN+rVV10 relaxation, perturbation theory with a field and Allen–Feldman sums in our DFT code (103 atoms): 670 s on 16 vCPUs (AMD EPYC)."]}